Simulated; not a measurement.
{"formula": "ScNbO4", "space_group": "Pnc2", "property": "point defect", "of": {"defect": "interstitial Nb"}, "method": {"name": "HSE06 supercell at one k-point, with the atoms held where r²SCAN left them after a search in PBEsol, and corrected for its size", "program": "VASP 6.6.1, with our DFT code for the band gap and the permittivities, and pydefect 0.10.1 for the correction"}, "notes": ["Charges from +5 to −1 were calculated, in a supercell of 96 atoms whose images lie 11.2 Å apart. There, at one mean-value k-point, away from Γ, VASP relaxed 19 defect structures with PBEsol, and then, with r²SCAN, the best at each charge that the defect held. A relaxation stops, often at its first step in the second functional, once it is predicted to gain under 4 meV more in the first or 8 meV in the second, and that gain is counted. One that runs out of steps may have up to 50 meV left. The size correction (after Kumagai and Oba) uses a static permittivity of 18 to 29 by axis.", "Each charge's spin was chosen at a k-point that splits degenerate levels, and in PBEsol unless another came close there, so a higher one may be the true one. Only its likeliest places were calculated, so a lower one may have been missed. Only the nearest neighbours are listed, so longer bonds may be left out.", "The remaining notes are on the crystal's structure and ground state.", "In a wide-gap oxide of Ti, V, Nb, Ta, Mo or W, the gap in r²SCAN is typically 0 to 15% below the measured edge of absorption, by our tests."], "caution": "Some of these results are doubtful; see the notes after them.", "structure": {"cell": {"a": 5.104, "b": 4.813, "c": 5.705}, "sites": [["Sc", "2a", 0, 0, 0], ["Nb", "2b", 0.5, 0, 0.3667], ["O", "4c", 0.189, 0.2115, 0.2853], ["O", "4c", 0.337, 0.7397, 0.5658]], "relaxed_in": "r²SCAN", "starting_structure": "a calculated one from the Alexandria database"}, "values": {"host_band_gap_eV": 4.92, "stable_charges": [5, 4, 3, 1, 0, -1], "further_charges_may_be_stable": true, "transition_levels": [{"charges": "+5/+4", "above_valence_band_eV": 2.83, "below_conduction_band_eV": 2.09}, {"charges": "+4/+3", "above_valence_band_eV": 2.87, "below_conduction_band_eV": 2.05}, {"charges": "+3/+1", "above_valence_band_eV": 3.57, "below_conduction_band_eV": 1.35}, {"charges": "+1/0", "above_valence_band_eV": 4.0, "below_conduction_band_eV": 0.92}, {"charges": "0/-1", "above_valence_band_eV": 4.46, "below_conduction_band_eV": 0.46}]}, "ground_state": {"method": "r²SCAN", "program": "our DFT code", "energy_above_hull_meV_per_atom": 14, "magnetic_order": "none"}, "notes_on_the_results": {"notes": ["VASP then ran HSE06 on seven of the defect's structures and on the perfect cell, with the atoms held. Those are the states that were stable in r²SCAN or might become so, with any other spin that lay lowest in PBEsol but that neither of the two could hold, and the hybrid hasn't tested any other charge. The valence-band top is the perfect cell's highest level, moved by r²SCAN's step from its k-point to the true top, and the gap of 4.9 eV is HSE06's by our DFT code.", "As the Fermi level rises through the gap, the defect's charge goes from +5 to +4, then +3, then +1, then 0, then −1. (+5/+4) lies 2.83 eV above the valence-band top and 2.09 eV below the conduction-band bottom. (+4/+3) lies 2.87 eV above the valence-band top and 2.05 eV below the conduction-band bottom. (+3/+1) lies 3.57 eV above the valence-band top and 1.35 eV below the conduction-band bottom. It takes more than one electron at once, but there the charge +2 lies 0.01 eV higher, so near that a negative U isn't shown. (+1/0) lies 4.00 eV above the valence-band top and 0.92 eV below the conduction-band bottom. (0/−1) lies 4.46 eV above the valence-band top and 0.46 eV below the conduction-band bottom.", "Counting from the valence-band top, the study from r²SCAN's energies, in the same gap, has (+5/+4) at 2.87 eV; (+4/+3) at 2.92 eV; (+3/+2) at 3.52 eV; (+2/+1) at 3.57 eV; (+1/0) at 3.87 eV; (0/−1) at 4.23 eV.", "At a charge of +3, it has 6 O at 1.95 to 2.19 Å. At a charge of +4, with one unpaired electron and 81% of the atoms' spin on two Nb, it has 6 O at 1.94 to 2.11 Å. At a charge of +1, it has 6 O at 2.06 to 2.20 Å. At a charge of +5, it has 6 O at 1.92 to 2.03 Å. At a charge of 0, with one unpaired electron and 57% of the atoms' spin on one Nb, it has 6 O at 2.11 to 2.19 Å.", "At a charge of +5, HSE06 leaves a force of 0.7 eV/Å, net of any in the perfect cell, on an atom, so that state might gain up to some tenths of an eV by relaxing.", "Where Nb has a partly filled d or f shell, its levels are less sure, since its structures and spins come from semilocal functionals, and a hybrid too can misplace such a shell. At a charge of +5 the correction for the cell's size is 2.5 eV. It takes the charge as a point, and hasn't been tested here at so high a charge, so what rests on that state is less sure than usual.", "In r²SCAN another spin lay about as low at a charge of +2 and +1. The hybrid may not have been run with that spin, so such a charge may be more stable than it seems here.", "The charge +4 is stable by only 0.02 eV, which is within this method's error, so it may not be stable at all. In such a compound of Nb, HSE06's gap may be too wide as well as too narrow, and the levels' depths err with it.", "The remaining notes are on the crystal's structure and ground state.", "The crystal lies 14 meV per atom above another structure of this formula, one from the Materials Project in space group P2/c."], "on_the_method": {"known_error": "This sort of defect wasn't checked systematically, but donors' levels deeper than 0.1 eV were 0.3 eV from measured ones on average, and anion vacancies' 0.5 eV."}}, "run_times": {"this_property": ["Our DFT code, r²SCAN single point (12 atoms, 72 k-points): 8 s on 4 vCPUs (AMD EPYC).", "Our DFT code, HSE06 single point with band energies (12 atoms, 36 k-points, bands at 2 k-points): 35 s on 16 vCPUs (AMD EPYC).", "Our DFT code, r²SCAN single point with band energies (12 atoms, 128 k-points, bands at 4 k-points): 10 s on 4 vCPUs (AMD EPYC).", "Our DFT code, r²SCAN DFPT Γ-point phonons, permittivity and Born charges with their ground state (12 atoms, 72 k-points, further k-points of its own for the field's response): 21 s on 16 vCPUs (AMD EPYC).", "pydefect, finite-size charge corrections, 32 runs: 2 to 5 s each on 4 vCPUs, summing to 81 s.", "Its runs, timed or not, include those on the perfect crystal, and the semilocal search for the defect's structures."]}}